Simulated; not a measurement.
{"formula": "ScSbSe3", "space_group": "R3m", "property": "point defect", "of": {"defect": "interstitial H"}, "method": {"name": "DD-RSH-CAM supercell at one k-point, with the atoms held where r²SCAN+rVV10 left them after a search in PBEsol, and corrected for its size", "program": "VASP 6.6.1, with our DFT code for the band gap and the permittivities, and pydefect 0.10.1 for the correction", "known_error": "Hydrogen's levels were 0.13 eV from measured ones on average in eight semiconductors."}, "notes": ["Charges from +1 to −1 were calculated, in a supercell of 50 atoms whose images lie 10.4 Å apart. There, at one mean-value k-point, away from Γ, VASP relaxed eleven defect structures with PBEsol, and then, with r²SCAN+rVV10, the best at each charge that the defect held. A relaxation stops, often at its first step in the second functional, once it is predicted to gain under 4 meV more in the first or 8 meV in the second, and that gain is counted. One that runs out of steps may have up to 50 meV left. The size correction (after Kumagai and Oba) uses a static permittivity of 12 to 53 by axis.", "Only its likeliest places were calculated, so a lower one may have been missed. Only the nearest neighbours are listed, so longer bonds may be left out.", "The remaining notes are on the crystal's structure and ground state.", "Without spin–orbit coupling, a narrow gap in r²SCAN+rVV10 of a compound of Sb, Te, Hg or Tl can be too wide as well as too narrow.", "With spin–orbit coupling a gap in r²SCAN+rVV10 is usually too narrow, so it needn't be nearer the real one than the gap without."], "caution": "Some of these results are doubtful; see the notes after them.", "values": {"host_band_gap_eV": 1.26}, "structure": {"cell": {"a": 3.935, "c": 28.501}, "sites": [["Sc", "3a", 0, 0, 0], ["Sb", "3a", 0, 0, 0.2031], ["Se", "3a", 0, 0, 0.38], ["Se", "3a", 0, 0, 0.6077], ["Se", "3a", 0, 0, 0.8157]], "relaxed_in": "r²SCAN+rVV10", "starting_structure": "a calculated one, made by putting other elements into a structure from the Materials Project or the Crystallography Open Database and relaxing it with the learned potential PET-OMat"}, "ground_state": {"method": "r²SCAN+rVV10", "program": "our DFT code", "energy_above_hull_meV_per_atom": 41, "magnetic_order": "none"}, "notes_on_the_results": {"notes": ["VASP then ran DD-RSH-CAM on two of the defect's structures and on the perfect cell, with the atoms held. Those are the states that were stable in r²SCAN or might become so, and the hybrid hasn't tested any other charge. The valence-band top is the perfect cell's highest level, moved by r²SCAN's step from its k-point to the true top, and the gap of 1.3 eV is DD-RSH-CAM's by our DFT code. These values leave out spin–orbit coupling, which narrows the ground state's gap by 0.26 eV. DD-RSH-CAM's share of exact exchange falls from 100% at short range to 8% at long range, which is the inverse of the crystal's electronic permittivity, and is half way between at 0.4 Å.", "As the Fermi level rises through the gap, the defect's charge seems to go from +1 to −1. (+1/−1) isn't settled: at a charge of 0, the search for a trapped electron found only one that has at most a quarter of its orbital on any one atom, and whose depth this method can't give. Whatever that state's energy, the charges +1 and −1 cross 0.98 eV above the valence-band top and 0.28 eV below the conduction-band bottom, so the donor level is at least that deep. The charge of −1 may not be stable at all, since the state at a charge of 0 may lie lower.", "Counting from the valence-band top, the study from r²SCAN+rVV10's energies, in HSE06's gap of 1.2 eV, has (+1/−1) unsettled at 0.73 eV.", "At a charge of +1, it has 1 Se at 1.48 Å. At a charge of −1, it has 3 Sc at 2.07 Å and 1 Se at 2.40 Å.", "The remaining notes are on the crystal's structure and ground state.", "Another structure of this formula, one from Alexandria in space group P2_1/m, lies 14 meV per atom below the crystal."]}, "run_times": {"this_property": ["Our DFT code, r²SCAN DFPT permittivity and Born charges with their ground state (5 atoms, 242 k-points, further k-points of its own for the field's response): 21 s on 16 vCPUs (AMD EPYC).", "Our DFT code, RPA@r²SCAN dielectric matrix at one q-point with its ground state (5 atoms, 4 k-points, 1,144 empty bands, 150 eV screening cutoff): 9 s on 16 vCPUs (AMD EPYC).", "Our DFT code, DD-RSH-CAM single point (5 atoms, 121 k-points): 31 s on 16 vCPUs (AMD EPYC).", "Our DFT code, DD-RSH-CAM's screened stand-in single point with band energies (5 atoms, 121 k-points, bands at 3 k-points): 67 s on 16 vCPUs (AMD EPYC).", "Our DFT code, r²SCAN single point, 2 runs (5 atoms): 6 s (100 k-points) and 7 s (392 k-points) on 4 vCPUs (AMD EPYC).", "Our DFT code, r²SCAN single point with band energies, 4 runs (5 atoms, 100 k-points): from 7 s (bands at 60 k-points) to 9 s (bands at 19 k-points) on 4 vCPUs (AMD EPYC), summing to 31 s.", "Our DFT code, HSE06 single point with band energies (5 atoms, 121 k-points, bands at 3 k-points): 56 s on 16 vCPUs (AMD EPYC).", "Our DFT code, r²SCAN single point with band energies (5 atoms, 169 k-points, bands at 4 k-points): 7 s on 4 vCPUs (AMD EPYC).", "Our DFT code, r²SCAN DFPT Γ-point phonons, permittivity and Born charges with their ground state (5 atoms, 242 k-points, further k-points of its own for the field's response): 38 s on 16 vCPUs (AMD EPYC).", "pydefect, finite-size charge corrections, 16 runs: 2 to 4 s each on 4 vCPUs (Intel Xeon), summing to 42 s.", "Its runs, timed or not, include those on the perfect crystal, and the semilocal search for the defect's structures."]}}